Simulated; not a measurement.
{"formula": "LaCoNb2N4", "space_group": "Cmcm", "property": "plasma frequency and Fermi velocity", "method": {"name": "r²SCAN", "program": "The DFT code and BoltzTraP2 26.3.1", "known_error": "In our tests on 28 metals, its plasma frequencies missed the measured ones by 13% in the median and were mostly too high, most of all in the magnets Fe and FeSn, at 1.7 and 2.6 times the measured."}, "notes": ["BoltzTraP2 interpolated the bands from 4698 irreducible k-points. The sums over the Fermi surface are at 300 K, without spin–orbit coupling. The plasma frequency is Drude's, unscreened. All electrons are taken to have one mean free path λ, which isn't calculated. Correlations that make electrons heavier are left out.", "These are the figures of the magnetic order that is given, and can change much with that order.", "The remaining notes are on the crystal's structure and ground state.", "r²SCAN can give a metal moments that are too large, or that the real one lacks, and can choose the wrong order.", "r²SCAN puts the magnetic metals Cr, Fe and Co too low in energy beside many of their compounds, so this crystal's energy above the hull may be too high."], "caution": "The crystal's structure or ground state is in some doubt; see the notes after the results.", "values": {"plasma_frequency_eV": 1.58, "rms_fermi_velocity_1e5_m_per_s": 2.54, "resistivity_times_mean_free_path_1e-16_ohm_m2": 54.8, "lowest_plasma_frequency_eV": 0.46, "highest_plasma_frequency_eV": 2.48, "resistivity_times_mean_free_path_along_best_axis_1e-16_ohm_m2": 24.3, "resistivity_times_mean_free_path_along_worst_axis_1e-16_ohm_m2": 446}, "structure": {"cell": {"a": 3.192, "b": 10.873, "c": 10.804}, "sites": [["La", "4c", 0, 0.1042, 0.25], ["Co", "4c", 0, 0.8394, 0.25], ["Nb", "8f", 0, 0.3683, 0.0574], ["N", "4a", 0, 0, 0], ["N", "4c", 0, 0.4373, 0.25], ["N", "8f", 0, 0.2689, 0.6086]], "relaxed_in": "r²SCAN", "starting_structure": "a calculated one from the Alexandria database"}, "ground_state": {"method": "r²SCAN", "program": "dft", "energy_above_hull_meV_per_atom": 87, "magnetic_order": "antiferromagnetic"}, "notes_on_the_results": {"notes": ["The plasma frequency is 2.48 eV along a, 1.09 along c and 0.46 along b, with a root mean square of 1.58. On their own k-mesh, these sums have 0.17 states per eV and atom at the Fermi level.", "The resistivity times λ is 24.3 × 10⁻¹⁶ Ω m² along a, 87.5 along c and 446 along b, with a harmonic mean of 54.8.", "The remaining notes are on the crystal's structure and ground state.", "The ground state's bands, in r²SCAN, touch or overlap only slightly, and that functional can close a real gap."]}, "run_times": {"this_property": ["r²SCAN single point with band energies, 25 runs (32 atoms, 288 k-points, spin-polarised): from 42 s (bands at 44 k-points) to 7.0 min (bands at 438 k-points) on 16 vCPUs, summing to 66 min.", "BoltzTraP2, band interpolation and Boltzmann transport, 5 runs (32 atoms): from 4 s (20 bands, 44 irreducible k-points) to 22 s (22 bands, 1,749 irreducible k-points) on 4 vCPUs (AMD EPYC), summing to 42 s.", "BoltzTraP2, band interpolation and Boltzmann transport (32 atoms, 22 bands, 4,698 irreducible k-points): 2.4 min on 32 vCPUs (AMD EPYC).", "Together these used 19 vCPU-hours."]}}